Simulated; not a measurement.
{"formula": "HfO2", "space_group": "P4_2/nmc", "property": "phonon-limited carrier mobility", "of": {"carriers": "holes"}, "method": {"name": "Iterated Boltzmann equation with all phonons and electron–phonon matrix elements in PBEsol at the structure given, dipoles and quadrupoles included, on bands that our own script fitted to HSE06's, with spin–orbit coupling in the bands but not in the permittivities", "program": "ABINIT 10.8.3, and our DFT code for HSE06's bands", "known_error": "It leaves out defects, dopants, polarons and two-phonon scattering, and our tests, in which ten mobilities came out 0.7 to 3.2 times those measured, had no run so far from convergence."}, "notes": ["The conductivity mass is the harmonic mean over three axes.", "Values without an axis are means over directions.", "The remaining notes are on the crystal's structure and ground state.", "The gap in r²SCAN is typically 20 to 30% too narrow, by our tests."], "caution": "Some of these results are doubtful; see the notes after them.", "values": {"drift_mobility_300K_cm2_per_V_s": 3.9, "drift_mobility_by_axis_300K_cm2_per_V_s": {"a": 4.8, "c": 2.3}, "weighted_mobility_300K_cm2_per_V_s": 46, "diffusion_coefficient_300K_cm2_per_s": 0.1, "momentum_relaxation_time_300K_fs": 4.4, "acoustic_branches_share_of_resistance_to_nearest_5_percent": null, "conductivity_mass_300K_in_electron_masses": 2.0, "conductivity_mass_by_axis_300K_in_electron_masses": {"a": 1.8, "c": 2.5}, "density_of_states_mass_of_all_valleys_300K_in_electron_masses": 5.1, "effective_density_of_states_300K_1e19_per_cm3": 29, "modelled_seebeck_coefficient_at_1e18_per_cm3_300K_microvolt_per_K": 710, "modelled_highest_power_factor_300K_microwatt_per_cm_K2": 12, "electronic_permittivity": 4.4, "static_permittivity": null, "highest_phonon_energy_meV": 91}, "structure": {"origin_choice": 2, "cell": {"a": 3.577, "c": 5.202}, "sites": [["Hf", "2a", 0.75, 0.25, 0.75], ["O", "4d", 0.25, 0.25, 0.0539]], "relaxed_in": "r²SCAN", "starting_structure": "a calculated one from the Materials Project"}, "ground_state": {"method": "r²SCAN", "program": "our DFT code", "energy_above_hull_meV_per_atom": 48, "magnetic_order": "none"}, "notes_on_the_results": {"notes": ["The mobility isn't shown to be converged with the carriers' mesh of wavevectors.", "Its two meshes differ by a factor of 1.5 or more, so the mobility and what follows from it may be far off.", "At their thermal speed the carriers would travel less than 0.5 nm between collisions, so transport in bands, which the calculation assumes, doesn't hold.", "Of the holes, 53% lie in one valley at Z, 6% in one valley at A (40 meV further from the gap) and 41% in four valleys near k = (0.21, 0.21, 0) in the cell's reciprocal vectors (40 meV further from the gap). HSE06 can misplace one valley against another by 0.1 eV, which could change the mobility severalfold. The band nearest the gap holds 81% of the holes, and the next bands hold the rest. The valleys' places and number are PBEsol's.", "The acoustic phonons (the three lowest branches) cause about 10% of the resistance, as found by a run with them alone.", "The permittivities are PBEsol's, with its gap widened by 1.74 eV, as much as HSE06 widens it between PBEsol's edges. 1/ε∞ − 1/ε₀, together with the polar phonons' energy, sets how strongly those of long wavelength scatter. At shorter wavelengths the scattering keeps more of PBEsol's own screening.", "The Seebeck coefficient and the power factor are from a model with these carriers alone, in which the conductivity is a power of the energy, fitted to the Boltzmann equation's solution. The power factor is the highest within the doping that the model covers, at about 8 × 10²⁰ per cm³. The power factor is still rising there, but the model covers no higher doping. The model leaves out scattering by dopants, screening by their carriers, and phonon drag. In our tests on 19 samples of seven crystals, within the doping that it covers, it gave 0.3 to 1.4 times the measured Seebeck coefficients, and typically 0.8 times. It gave 1.2 to 6 times four measured power factors. Whether a crystal with so wide a gap can be doped that far isn't calculated. With a third as many wavevectors the power factor is 10% higher. On that mesh the mobility changes the other way, so the difference comes from the model's fitted exponent or the density-of-states mass.", "With PBEsol's own bands (conductivity mass 2 mₑ) and electronic permittivity (5.0), the mobility would be about 0.73 times as high. With a third as many wavevectors for the carriers, the mobility is 42% lower, so the value isn't converged. That is for the mean. The coarser mesh gives 2 in the basal plane and 2.9 along c, so the mobility isn't converged in any direction. That coarser mesh, or one like it, gave the acoustic phonons' share and the values on PBEsol's own bands, which may be far off, so the share isn't among the values.", "The holes are scattered so strongly that they may be trapped as polarons and hop. Their mobility would then be far lower than this.", "The static permittivity comes out at about 180, and is too unsure to be among the values.", "So large a static permittivity rests on soft harmonic phonons, in a functional that didn't relax the structure, and may be far off. Seven such crystals got 0.5 to 4.7 times their measured values, and typically 1.2 times.", "The remaining notes are on the crystal's structure and ground state.", "The crystal lies 48 meV per atom above another structure of this formula, a measured one (COD 1528988) in space group P2_1/c."]}, "run_times": {"this_property": ["ABINIT, PBEsol search for band valleys with its ground state (6 atoms, bands with spin–orbit coupling): 8.8 min on 32 vCPUs (AMD EPYC).", "ABINIT, PBEsol DFPT electron–phonon coupling with its ground state and iterative Boltzmann mobilities (6 atoms, 75-point q-mesh, k-meshes up to 18×18×16 near the band edge, bands with spin–orbit coupling): 87 min on 60 vCPUs (Intel Xeon)."]}}